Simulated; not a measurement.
{"formula": "La2ZnHfO6", "space_group": "R-3", "property": "elastic stiffness", "method": {"name": "r²SCAN, from the stresses under small strains with the atoms relaxed, at 0 K", "program": "dft", "known_error": "In our tests of r²SCAN on semiconductors and insulators without moments, the bulk modulus was typically 6% from the measured one (167 crystals), and the shear modulus 4%, mostly too high (57)."}, "notes": ["The values leave out spin–orbit coupling.", "The remaining notes are on the crystal's structure and ground state.", "The gap in r²SCAN is typically 20 to 30% too narrow, by our tests."], "caution": "Some of these results are doubtful; see the notes after them.", "values": {"bulk_modulus_GPa": null, "shear_modulus_GPa": null, "young_modulus_GPa": null, "poisson_ratio": null, "elastically_stable": null, "elastic_constants_GPa": null, "density_g_per_cm3": 7.77}, "structure": {"cell": {"a": 5.762, "c": 13.77}, "sites": [["La", "6c", 0, 0, 0.2475], ["Zn", "3a", 0, 0, 0], ["Hf", "3b", 0, 0, 0.5], ["O", "18f", 0.0039, 0.4127, 0.2495]], "relaxed_in": "r²SCAN", "starting_structure": "a calculated one from the Alexandria database"}, "ground_state": {"method": "r²SCAN", "program": "dft", "energy_above_hull_meV_per_atom": 50, "magnetic_order": "none"}, "notes_on_the_results": {"notes": ["A strain of about 1% moves atoms by up to 0.36 Å, and that cell ends about 5 meV per atom below the relaxed crystal. So the crystal is unstable, or only a small barrier keeps it from a lower structure, and there are no reliable elastic constants. Atoms of the site O move furthest, one of them roughly along [10−1], under the strain ε₃ = +1%, ε₄ = +1.5% (x along a and y in the plane of a and b).", "A linear fit to the stresses all the same gives, in GPa, C₁₁ = 234, C₁₂ = 174, C₁₃ = 109, C₃₃ = 210, C₄₄ = 0.1, C₁₄ = 23.1, C₁₅ = 48.2 (atoms relaxed under strains of about 1%, x along a and y in the plane of a and b). By those the crystal would be mechanically unstable, but such a fit can't show that it is. These numbers may be far off, and don't count as results.", "That fit includes the lower structure's stress, so its numbers aren't this crystal's."]}, "run_times": {"this_property": ["r²SCAN relaxation in a fixed cell for the elastic constants, 4 runs (10 atoms, 5×5×5 k-mesh, 7 steps): 13 to 41 s each on 16 vCPUs, summing to 2.0 min."]}}